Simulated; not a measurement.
{"formula": "VMnAs", "space_group": "P4/nmm", "property": "core-level shift in X-ray photoemission", "of": {"line": "Mn 2p", "reference": "ferromagnetic MnP, in space group 62"}, "method": {"name": "r²SCAN without spin–orbit coupling, with a core electron lifted to the Fermi level on one atom in a supercell of 48 atoms, and the valence electrons relaxed (ΔSCF). Our own script subtracts the reference crystal's result", "program": "VASP 6.6.1", "known_error": "Our only tests on magnets were ten lines of Fe, Co, Ni, NiO, Co₃Sn₂S₂, CuBi₂O₄ and VN (to which r²SCAN gives moments), of which divalent Cu's lay 1.5 eV below the measured one, and the others from 0.7 below to 0.4 above, while in ionic oxides without moments most lines were about 1 eV too high."}, "notes": ["A positive shift is a higher binding energy than the reference's. The initial-state part is from the level's depth in the ground state, and the screening part is positive where the hole is screened less well than in the reference. Satellites, vibrations and surfaces are left out.", "The level's depth is from the crystal's own cell, and the screening part from two runs of the supercell with the same settings, with the hole and without. There the hole's atom is a species of its own, and the others may have softer PAW files.", "The reference was calculated at its measured structure.", "The remaining notes are on the crystal's structure and ground state.", "r²SCAN can give a metal moments that are too large, or that the real one lacks, and can choose the wrong order.", "r²SCAN's large moments on Mn made several metals' volumes over 5% too large in our tests."], "caution": "Some of these results are doubtful; see the notes after them.", "structure": {"origin_choice": 2, "cell": {"a": 3.723, "c": 6.461}, "sites": [["V", "2a", 0.75, 0.25, 0], ["Mn", "2c", 0.25, 0.25, 0.3411], ["As", "2c", 0.25, 0.25, 0.7308]], "relaxed_in": "r²SCAN", "starting_structure": "a measured one from the Crystallography Open Database"}, "values": {"binding_energy_from_the_fermi_level_eV": 638.89, "binding_energy_shift_eV": 0.19, "initial_state_part_eV": -0.09, "screening_part_eV": 0.28, "counted_from": "the Fermi level", "reference_counted_from": "the Fermi level"}, "ground_state": {"method": "r²SCAN", "program": "our DFT code", "energy_above_hull_meV_per_atom": 0, "magnetic_order": "antiferromagnetic"}, "notes_on_the_results": {"notes": ["The spins were started in the crystal's antiferromagnetic order. The calculated moment on Mn, if it is real, would split the line into a multiplet. That is left out, since the level is averaged over both spins, so a spectrum's tallest peak may lie elsewhere. The hole changes its atom's valence moment from 3.8 to 2.7 μB. A real line then has satellites, and this is the energy of its best screened part.", "In the reference, the hole changes its atom's moment from 1.9 to 0.3 μB, which is part of the screening there.", "The remaining notes are on the crystal's structure and ground state.", "Learned potentials relaxed some other structures of this formula and put them higher, and DFT didn't calculate them, so one may still be lower."]}, "run_times": {"this_property": ["VASP, r²SCAN ground state with its core levels, 2 runs (spin-polarised): 2.5 min (6 atoms, 968 k-points) and 4.5 min (8 atoms, 896 k-points) on 16 vCPUs.", "VASP, r²SCAN ΔSCF core-level binding energy from a ground state and a core-hole run, 2 runs (spin-polarised): 39 min (32 atoms, 4×4×4 k-mesh) and 2.0 h (48 atoms, 45 k-points) on 16 vCPUs.", "Together these used 44 vCPU-hours.", "Its runs, timed or not, include those on its reference."]}}